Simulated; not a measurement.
{"formula": "TiCrRh6", "space_group": "P4/mmm", "property": "magnetic moments under pressure", "method": {"name": "r²SCAN, from cells of slightly less and more volume with the shape and atoms relaxed, at 0 K", "program": "dft", "known_error": "In our tests of r²SCAN on three strongly magnetic metals, the net moment's fall with pressure was within 12% of the measured one in two of them, but three times too small in YFe₂, and in 29 crystals whose d ln m/d ln V was 1 or more, another meta-GGA found no magnetic order in half, and typically differed by a factor of two in the rest."}, "notes": ["The remaining notes are on the crystal's structure and ground state.", "r²SCAN puts the magnetic metals Cr, Fe and Co too low in energy beside many of their compounds, so one that has been made can seem unstable, most of all where that element is among its competing phases.", "r²SCAN can give a metal moments that are too large, or that the real one lacks, and can choose the wrong order."], "values": {"log_moment_slope_with_log_volume": 1.72, "hydrostatic_bulk_modulus_GPa": 242}, "structure": {"cell": {"a": 5.376, "c": 3.807}, "sites": [["Ti", "1a", 0, 0, 0], ["Cr", "1c", 0.5, 0.5, 0], ["Rh", "2f", 0, 0.5, 0], ["Rh", "4k", 0.2527, 0.2527, 0.5]], "relaxed_in": "r²SCAN", "starting_structure": "a calculated one from the Alexandria database"}, "ground_state": {"method": "r²SCAN", "program": "dft", "energy_above_hull_meV_per_atom": 17, "magnetic_order": "antiferromagnetic"}, "notes_on_the_results": {"notes": ["With 2% less and more volume (steps of 0.02 in ln V), and the shape and atoms relaxed, in the same magnetic order, the pressure changes by +5.08 and −4.61 GPa, which is a bulk modulus of 242 GPa. Each 1% of volume changes a by 0.34% and c by 0.33%.", "The integral of the spin density's size, which is 0.48 μB per atom, changes by −3.57% when squeezed and by +3.30% when stretched, so d ln m/d ln V is 1.72."]}, "run_times": {"this_property": ["r²SCAN relaxation in a fixed cell, 5 runs (16 atoms, 392 k-points, spin-polarised): from 23 s to 56 s (both of those: 3 steps) on 16 vCPUs, summing to 3.1 min."]}}